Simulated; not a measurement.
{"formula": "Sm", "space_group": "P6_3/mmc", "property": "magnetic ground state among collinear orders", "method": {"name": "r²SCAN", "program": "our DFT code", "known_error": "On metals with no moment on V to Ni or in an f shell in our tests, it told rightly whether a magnet has a net moment or is an antiferromagnet in 4 of 7, gave moments to 7 of 18 that have no magnetic order, and made weak magnets' moments several times too large. Its competing phases and elements may have used any of our builds. Put on one zero, their energies agreed within 0.13 meV per atom in nine of ten, but about one magnetic run in fifty ended in another state."}, "notes": ["The moments are spins alone, and a site's is that within a sphere whose radius is about 0.4 of its atom's shortest bond.", "Sm is calculated as trivalent, with its 4f electrons held in the core, so their moment and levels are left out. Its PAW file is pslibrary's, regenerated with an added f projector that was set by agreement with VASP."], "caution": "Some of these results are doubtful; see the notes after them.", "values": {"magnetic_order_without_4f_moments": "antiferromagnetic", "kind_of_order_is_decided_in_this_method": true, "net_moment_without_4f_moments_μB_per_formula_unit": 0.0, "site_moments_without_4f_moments_μB": {"Sm": [0.21, -0.21]}, "list_of_orders": [{"order": "the ground state's order (spins opposed in half of the Sm–Sm pairs at 3.65 Å and none at 3.69 Å)", "energy_meV_per_magnetic_atom": -6.0}, {"order": "parallel spins (0.3 μB on Sm)", "energy_meV_per_magnetic_atom": 0}, {"order": "no moments", "energy_meV_per_magnetic_atom": 13.1}]}, "structure": {"cell": {"a": 3.703, "c": 5.861}, "sites": [["Sm", "2c", "1/3", "2/3", 0.25]], "relaxed_in": "r²SCAN", "starting_structure": "a calculated one from the Materials Project"}, "ground_state": {"method": "r²SCAN", "program": "our DFT code", "energy_above_hull_meV_per_atom": 0}, "notes_on_the_results": {"notes": ["By their coarse meshes of k-points, the list's energies can be several meV off.", "Its only moments lie outside the 4f shells of Sm. The real crystal's order would be set by the 4f moments, which are left out.", "Spins are opposed in half of the Sm–Sm pairs at 3.63 Å and in none at 3.70 Å. The spins form (001) layers 2.9 Å apart, two up and two down. DFT often gives a metal weak moments, outside its 4f shells, that the real one lacks, so this one's may not be real. In the real crystal, ordered 4f spins can induce such weak moments, and set their order.", "This is the lowest state found from eight collinear starts. The list's distances and energies, per Sm, are from rougher runs with fewer k-points, on the structure relaxed from parallel spins. With the two compared states relaxed and with the full k-points, this state lies 8.4 meV per Sm below parallel spins."]}}